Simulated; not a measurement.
{"formula": "YSc2HfRh4", "space_group": "R-3m", "property": "plasma frequency and Fermi velocity", "method": {"name": "r²SCAN", "program": "The DFT code and BoltzTraP2 26.3.1", "known_error": "In our tests on 28 metals, its plasma frequencies missed the measured ones by 13% in the median and were mostly too high, most of all in the magnets Fe and FeSn, at 1.7 and 2.6 times the measured."}, "notes": ["BoltzTraP2 interpolated the bands from 1030 irreducible k-points. The sums over the Fermi surface are at 300 K, without spin–orbit coupling. The plasma frequency is Drude's, unscreened. All electrons are taken to have one mean free path λ, which isn't calculated. Correlations that make electrons heavier are left out."], "structure": {"cell": {"a": 4.621, "c": 22.885}, "sites": [["Y", "3a", 0, 0, 0], ["Sc", "6c", 0, 0, 0.2486], ["Hf", "3b", 0, 0, 0.5], ["Rh", "6c", 0, 0, 0.1294], ["Rh", "6c", 0, 0, 0.3811]], "relaxed_in": "r²SCAN", "starting_structure": "a calculated one from the Alexandria database"}, "values": {"plasma_frequency_eV": 4.75, "rms_fermi_velocity_1e5_m_per_s": 4.98, "resistivity_times_mean_free_path_1e-16_ohm_m2": 11.8, "lowest_plasma_frequency_eV": 4.63, "highest_plasma_frequency_eV": 4.82, "resistivity_times_mean_free_path_along_best_axis_1e-16_ohm_m2": 11.5, "resistivity_times_mean_free_path_along_worst_axis_1e-16_ohm_m2": 12.4}, "ground_state": {"method": "r²SCAN", "program": "dft", "energy_above_hull_meV_per_atom": 19, "magnetic_order": "none"}, "notes_on_the_results": {"notes": ["The plasma frequency is 4.82 eV in the ab plane and 4.63 along c, with a root mean square of 4.75. On their own k-mesh, these sums have 0.62 states per eV and atom at the Fermi level.", "The resistivity times λ is 11.5 × 10⁻¹⁶ Ω m² in the ab plane and 12.4 along c, with a harmonic mean of 11.8."]}, "run_times": {"this_property": ["r²SCAN single point with band energies, 2 runs (8 atoms, 392 k-points): 17 s (bands at 58 k-points) and 22 s (bands at 144 k-points) on 4 vCPUs (AMD EPYC).", "r²SCAN single point with band energies, 5 runs (8 atoms, 392 k-points): from 14 s (bands at 320 k-points) to 28 s (bands at 1,030 k-points) on 16 vCPUs, summing to 88 s.", "BoltzTraP2, band interpolation and Boltzmann transport, 4 runs (8 atoms, 4 bands): from 6 s (58 irreducible k-points) to 11 s (1,030 irreducible k-points) on 4 vCPUs (AMD EPYC), summing to 31 s.", "Together these used 28 vCPU-minutes."]}}